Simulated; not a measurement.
{"formula": "RbBe2InF8", "space_group": "C2/m", "property": "effective masses", "method": {"name": "r²SCAN without spin–orbit coupling or phonons, as the bare bands' conductivity masses, averaged over each edge's carriers at 300 K", "program": "The DFT code and BoltzTraP2 26.3.1", "known_error": "We have no test on bands as narrow as its holes', whose masses depend strongly on the functional, and whose real carriers often hop as small polarons, while in our tests the electrons' masses of 12 semiconductors were 8% off HSE06's."}, "notes": ["A carrier's mass is the harmonic mean over directions.", "The distance to the next band is the least at one k-point, among the states within 0.1 eV of the edge.", "Coordinates of k are in the reciprocal axes of the conventional cell.", "The remaining notes are on the crystal's structure and ground state.", "The gap of a halide in r²SCAN is typically 25 to 35% too narrow, by our tests."], "structure": {"cell": {"a": 8.226, "b": 5.376, "c": 8.251, "beta": 95.32}, "sites": [["Rb", "2a", 0, 0, 0], ["Be", "4i", 0.3781, 0, 0.7068], ["In", "2c", 0, 0, 0.5], ["F", "4i", 0.2502, 0, 0.5525], ["F", "4i", 0.3123, 0, 0.8675], ["F", "8j", 0.0127, 0.263, 0.3165]], "relaxed_in": "r²SCAN", "starting_structure": "a calculated one from the Alexandria database"}, "values": {"electron_mass_mₑ": 0.94, "electron_masses_by_direction_mₑ": {"along b": 0.76, "along a": 0.84, "normal to the ab plane": 1.4}, "electron_density_of_states_mass_mₑ": 0.93, "effective_density_of_conduction_states_at_300_K_per_cm3": 2.3e+19, "conduction_bottom_at": "Γ", "distance_to_the_next_conduction_band_eV": 2.91, "hole_mass_mₑ": 18, "hole_masses_by_direction_mₑ": {"at 3° from [10−1]": 10, "along b": 27, "at 3° from [101]": 29}, "hole_density_of_states_mass_mₑ": 25, "effective_density_of_valence_states_at_300_K_per_cm3": 3.1e+21, "valence_top_at": "zone-boundary point k = (0, 0, 0.5)", "distance_to_the_next_valence_band_eV": 0.0}, "ground_state": {"method": "r²SCAN", "program": "dft", "energy_above_hull_meV_per_atom": 19, "magnetic_order": "none"}, "run_times": {"this_property": ["r²SCAN single point with band energies (12 atoms, 48 k-points, bands at 82 k-points): 13 s on 4 vCPUs (Intel Xeon).", "r²SCAN single point with band energies, 4 runs (12 atoms, 48 k-points): from 5 s (bands at 298 k-points) to 5 s (bands at 320 k-points) on 16 vCPUs (AMD EPYC), summing to 20 s.", "BoltzTraP2, band interpolation and Boltzmann transport (12 atoms, 5 bands, 542 irreducible k-points): 7 s on 4 vCPUs (Intel Xeon).", "Together these used 6.7 vCPU-minutes."]}}